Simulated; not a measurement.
{"formula": "SnGe3O8", "space_group": "Immm", "property": "point defect", "of": {"defect": "Ge on Sn's site"}, "method": {"name": "r²SCAN supercell at one k-point, searched from several starting structures in PBEsol, corrected for its size, and set against HSE06's band edges", "program": "VASP 6.6.1, with our DFT code for the band edges and the permittivity, and pydefect 0.10.1 for the correction", "known_error": "This sort of defect wasn't checked systematically, but donors' levels deeper than 0.1 eV were 0.4 eV from measured ones on average, and anion vacancies' 0.6 eV; formation energies were 0.5 eV off for Schottky and Frenkel pairs, nearly all in halides, and a like calculation of neutral oxygen vacancies was 0.8 eV off."}, "notes": ["Charges from +2 to −2 were calculated, in a supercell of 96 atoms whose images lie 10.8 Å apart. There, at one mean-value k-point, away from Γ, VASP relaxed 19 defect structures with PBEsol, and then, with r²SCAN, the best at each charge that the defect held. A relaxation stops, often at its first step in the second functional, once it is predicted to gain under 4 meV more in the first or 8 meV in the second, and that gain is counted. One that runs out of steps may have up to 50 meV left. The size correction (after Kumagai and Oba) uses a static permittivity of 10.8 to 19.6 by axis.", "O₂ is taken as no richer than at 1000 K and 1 bar, and all else is at 0 K.", "An electron that might trap itself beside it wasn't sought. Only the nearest neighbours are listed, so longer bonds may be left out. HSE06 often makes so wide a gap too narrow, by a few tenths of an eV or, in the widest, by over 2 eV, so levels may lie further from one edge or both than is given, and one just inside the true gap may be missed. The edges' error also passes into the formation energies of charged states, and of those with a shallow or localised carrier.", "The remaining notes are on the crystal's structure and ground state.", "The gap of an oxide of Zn, Cd, In or tetravalent Sn in r²SCAN is often half the real one."], "caution": "Some of these results are doubtful; see the notes after them.", "structure": {"cell": {"a": 5.914, "b": 6.322, "c": 6.424}, "sites": [["Sn", "2a", 0, 0, 0], ["Ge", "2b", 0, 0.5, 0.5], ["Ge", "4f", 0.2527, 0.5, 0], ["O", "4i", 0, 0, 0.3144], ["O", "4j", 0.5, 0, 0.3107], ["O", "8n", 0.2667, 0.1998, 0]], "relaxed_in": "r²SCAN", "starting_structure": "an ordered model of a disordered alloy, made by putting other elements into a structure from the Materials Project or the Crystallography Open Database and relaxing it with the learned potential PET-OMat"}, "values": {"host_band_gap_eV": 3.28, "stable_charges": [0], "further_charges_may_be_stable": true, "transition_levels": [], "formation_energy_with_fermi_level_at_valence_band_top_eV": {"0": -0.48}, "formation_energy_with_fermi_level_in_mid_gap_eV": -0.48, "growth_for_these_energies": {"favours_the_defect": "most", "chemical_potentials_from_elements_at_0_K_eV": {"Ge": 0.0, "Sn": -0.15}, "in_equilibrium_with": ["the phases into which the crystal would decompose, in its place", "solid GeO₂ from the Materials Project"]}}, "ground_state": {"method": "r²SCAN", "program": "our DFT code", "energy_above_hull_meV_per_atom": 42, "magnetic_order": "none"}, "notes_on_the_results": {"notes": ["Its formation energy is below zero at every Fermi level, so either the crystal takes up this defect in bulk, or a competing phase that would limit it isn't listed.", "Aligned by the mean electrostatic potential, HSE06's valence-band top lies 0.92 eV below r²SCAN's, and its conduction-band bottom 0.29 eV above r²SCAN's, whose gap is 2.07 eV with the supercell's settings. These values leave out spin–orbit coupling, which hardly changes the ground state's gap. Unless it is said below, a deep level stays put while those edges move, so its depth changes by that edge's shift.", "With r²SCAN, VASP also ran the states that are stable or nearly so in a larger supercell, of 252 atoms whose images lie 14.1 Å apart, but at a charge of +1, a carrier that was held in the first cell didn't stay localised there. So they all keep the first cell's energies, of which that state's is less sure than usual.", "At a charge of 0, it has 6 O at 1.91 Å, where Sn had 6 O at 2.02 Å. At a charge of +1 the defect has the localised hole. 31% of its orbital is on one O, with 22% in all on two more O nearby. The first O's 3 bonds to Ge, of 1.89 to 1.92 Å, lengthen by between 0.04 and 0.06 Å.", "These energies put the crystal 42 meV per atom above its competing phases of other formulas, so it is taken as level with them, which narrows the chemical potentials' range or fixes them.", "These further numbers aren't settled. The distortion that traps the hole costs 0.65 eV, so that its light would peak at 2.48 eV.", "At a charge of +1 the hole was trapped only in the first supercell, so it may be shallow, and that charge's energy and levels aren't settled. Whether a charge more positive than 0 is stable isn't known, since that turns on an energy that this method can't give.", "These numbers aren't settled, and are only for information. With the Fermi level at the valence-band top, the formation energy came out at 0.18 eV at a charge of +2 and −0.62 eV at +1. A localised carrier's energy is from an orbital of the distorted cell without it, and moves with its band edge from r²SCAN to HSE06. Counted from the valence-band top, the runs put the level (+1/0) at 0.14 eV."]}, "run_times": {"this_property": ["Our DFT code, r²SCAN single point (12 atoms, 72 k-points): 5 s on 4 vCPUs (Intel Xeon 6975P-C).", "Our DFT code, HSE06 single point (12 atoms, 108 k-points): 17 s on 16 vCPUs (AMD EPYC).", "Our DFT code, r²SCAN single point with band energies (12 atoms, 192 k-points, bands at 4 k-points): 6 s on 4 vCPUs (AMD EPYC 9R45).", "Our DFT code, r²SCAN DFPT Γ-point phonons, permittivity and Born charges with their ground state (12 atoms, 5×5×5 k-mesh, further k-points of its own for the field's response): 95 s on 4 vCPUs (Intel Xeon 6975P-C).", "pydefect, finite-size charge corrections, 23 runs: 2 to 9 s each on 4 vCPUs (AMD EPYC), summing to 71 s.", "Its runs, timed or not, include those on the perfect crystal, and any on an element, but not those behind its hull of competing phases."]}}